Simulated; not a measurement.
{"formula": "CaPd2PtB", "space_group": "P4/mmm", "property": "electric field gradients and quadrupole couplings", "method": {"name": "r²SCAN", "program": "our DFT code", "known_error": "These runs use's own PAW data, which differ from the ground state's."}, "notes": ["The gradients are for atoms at rest. Vzz is the tensor's principal value of largest size. A coupling is the size of eQVzz/h, for the isotope's tabulated quadrupole moment Q (Stone, IAEA, INDC(NDS)-0833, 2021).", "Spin–orbit coupling is left out, which can move the gradients at and beside Pt. In our tests it moved some heavy elements' by next to nothing, and Bi's in Bi₂Se₃ by over half.", "We haven't compared a gradient at Pt with measurement, so the known error doesn't cover it."], "caution": "Some of these results are doubtful; see the notes after them.", "values": {"sites": {"Ca": {"Vzz_1e21_V_per_m2": 1.74, "asymmetry": 0.0, "isotope": "43Ca", "quadrupole_coupling_size_MHz": 1.72, "highest_NQR_line_MHz": 0.369}, "Pd": {"Vzz_1e21_V_per_m2": -5.53, "asymmetry": 0.74, "isotope": "105Pd", "quadrupole_coupling_size_MHz": 88.2, "highest_NQR_line_MHz": 24.4}, "Pt": {"Vzz_1e21_V_per_m2": -18.1, "asymmetry": 0.0, "Vzz_axis": "along c (towards a neighbouring B)"}, "B": {"Vzz_1e21_V_per_m2": -0.64, "asymmetry": 0.0, "isotope": "11B", "quadrupole_coupling_size_MHz": 0.627, "highest_NQR_line_MHz": 0.314}}}, "structure": {"cell": {"a": 4.324, "c": 4.181}, "sites": [["Ca", "1a", 0, 0, 0], ["Pd", "2e", 0, 0.5, 0.5], ["Pt", "1c", 0.5, 0.5, 0], ["B", "1d", 0.5, 0.5, 0.5]], "relaxed_in": "r²SCAN", "starting_structure": "a calculated one from the Alexandria database"}, "ground_state": {"method": "r²SCAN", "program": "our DFT code", "energy_above_hull_meV_per_atom": 66, "magnetic_order": "none"}, "notes_on_the_results": {"notes": ["By Löwdin's projections in our DFT code, Pt's d orbitals hold 8.94 electrons, and dxy + dx²−y² − (dxz + dyz)/2 − dz² is +0.41, with z along the axis of Vzz. These counts move charge from anions to cations, so they compare only between sites with like neighbours, and to about 0.03 electron. A positive imbalance makes Vzz more positive, but uneven p orbitals, which aren't counted, often outweigh it.", "The gradient at Pd and Pt is what is left of large parts that cancel. In our repeats of gradients over 0.3 × 10²¹ V/m² that passed our other checks, our DFT code's and VASP's sizes differed by over a quarter at 3 of 36 sites of Pd.", "At Ca, Pd and B, a coarser mesh of k-points may change the gradient by up to a quarter, or by 0.04 × 10²¹ V/m² where it is small."]}, "run_times": {"this_property": ["Our DFT code, r²SCAN single point with electric field gradients (5 atoms, 5,096 k-points): 29 s on 4 vCPUs (Intel Xeon).", "Our DFT code, r²SCAN single point with electric field gradients on a coarser k-mesh as a check (5 atoms, 2,420 k-points): 19 s on 4 vCPUs (Intel Xeon).", "Our DFT code, r²SCAN single point (5 atoms, 1,024 k-points): 13 s on 4 vCPUs (Intel Xeon).", "Together these used 4.1 vCPU-minutes."]}}